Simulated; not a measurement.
{"series": "SiCl3* → SiCl2* + Cl* on CsCl-type RuSi(110)", "what_changes": "the layer that covers the face", "about": "These values are gathered from the members' own records, and the series may have further members that aren't given here. A pair of members is compared in the methods that have both. The methods disagree on it if two put it in opposite orders, each by more than any stated margin, and it's otherwise too close to tell if one is within that margin. Signs are counted likewise. A percentage is null where the mean size is within the margin. Agreement between methods doesn't show that they're right.", "quantities": [{"quantity": "the top above the reactants, in eV", "methods_and_checks": ["Plane-wave PAW DFT. rev-vdW-DF2 made the structures and vibrations, from starts that learned potentials proposed, and r²SCAN+rVV10, optB88-vdW and RPBE are single points on those structures. optB88-vdW is close kin to rev-vdW-DF2, so their agreement shows little. RPBE has no dispersion, so it binds large fragments too weakly, to the slab and to each other. A star marks what is adsorbed. Energies are electronic, with no zero-point energy unless they say so. PET-MAD ran with D3 dispersion. A covered cell keeps its whole layer, and no barrier to getting through that is counted. Against 15 barriers of small molecules on Ru, Rh, Ir and NiAl, derived from measurements (three are those of functionals that match molecular beams, one of them RPBE), the mean absolute error was 0.41 eV (46% of the mean size) in rev-vdW-DF2, 0.50 (55%) in r²SCAN+rVV10, 0.35 (39%) in optB88-vdW and 0.16 (18%) in RPBE. On average rev-vdW-DF2 put the 7 from the gas 0.56 eV (77%) too low, the 5 splittings on the surface 0.29 eV (31%) too low and the 3 recombinations 0.28 eV (22%) too high. In rev-vdW-DF2, 29 differences between them of over 0.2 eV (0.87 on average) were 58% off, and 86% had the right sign. So rev-vdW-DF2 missed our pass mark (0.2 eV and 25%, with differences under 50% off and 85% right in sign). RPBE met it. Trends between faces are barely tested. No measured case had a halogen, a precursor or a large ligand, or was on Mo or a silicide. That check is of clean faces. Among spectators only two values were checked, water's binding among O on Ru and CO's barrier to burning among O on Rh (with 0.44 of a layer, against the measured 0.5), and the mean absolute error was 0.18 eV (20% of the mean size) in rev-vdW-DF2, 0.33 (37%) in r²SCAN+rVV10, 0.18 (21%) in optB88-vdW and 0.27 (30%) in RPBE. These are too few for a pass."], "members": [{"member": "none", "note": "The saddle's mode hardly changes the reacting Si–Cl distance, so it's mainly another motion, such as a turn, a slide or an approach to the slab.", "rev-vdW-DF2": 0.8, "r²SCAN+rVV10": 0.9, "optB88-vdW": 0.8, "RPBE": 0.81}, {"member": "Si*, 14 in the cell, or 14.4 a nm²", "note": "Its own record lists doubts.", "rev-vdW-DF2": 0.59, "r²SCAN+rVV10": 0.66, "optB88-vdW": 0.67, "RPBE": 0.84}], "agreement": {"margin": 0.05, "all methods but RPBE": {"on_each_member's_sign": {"agree": 2, "disagree": 0}, "on_each_pair's_order": {"agree": 1, "disagree": 0}}, "all methods": {"on_each_member's_sign": {"agree": 2, "disagree": 0}, "on_each_pair's_order": {"agree": 0, "disagree": 0, "too_close_to_tell": 1}}, "r²SCAN+rVV10 against rev-vdW-DF2": {"on_each_member's_sign": {"agree": 2, "disagree": 0}, "on_each_pair's_order": {"agree": 1, "disagree": 0}, "mean_difference": 0.085, "mean_absolute_difference_as_percent_of_the_mean_size": 12.2, "mean_absolute_difference_in_changes_between_members_as_percent_of_their_mean_size": 14.3}, "optB88-vdW against rev-vdW-DF2": {"on_each_member's_sign": {"agree": 2, "disagree": 0}, "on_each_pair's_order": {"agree": 1, "disagree": 0}, "mean_difference": 0.04, "mean_absolute_difference_as_percent_of_the_mean_size": 5.8, "mean_absolute_difference_in_changes_between_members_as_percent_of_their_mean_size": 38.1}, "RPBE against rev-vdW-DF2": {"on_each_member's_sign": {"agree": 2, "disagree": 0}, "on_each_pair's_order": {"agree": 0, "disagree": 0, "too_close_to_tell": 1}, "mean_difference": 0.13, "mean_absolute_difference_as_percent_of_the_mean_size": 18.7, "mean_absolute_difference_in_changes_between_members_as_percent_of_their_mean_size": 114.3}}}]}